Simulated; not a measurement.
{"formula": "RbTaOCl4", "space_group": "C2", "property": "relaxed structure and formation energy", "method": {"name": "r²SCAN+rVV10", "program": "dft"}, "notes": ["The values with spin–orbit coupling rest on a further run, with no atom moved. All the others leave it out.", "The hull is built from a list of measured and predicted phases of these elements, in the same method. Most of those were relaxed by a learned potential and then loosely by DFT, which in a few left the potential's cell as it was.", "In our tests the cohesive energies of 22 transition metals missed by 0.4 eV per atom on average, and a compound carries its elements' errors in proportion.", "A label such as Cl1 counts that element's sites, in the structure's order.", "The formation energy is relative to bcc Rb, bcc Ta, O₂ molecules and Cl₂ molecules.", "Our list of phases has no other structure of this formula, so none was compared.", "The gap of a halide in r²SCAN+rVV10 is typically 25 to 35% too narrow, by our tests."], "structure": {"cell": {"a": 12.192, "b": 3.919, "c": 7.52, "beta": 109.09}, "sites": [["Rb", "2a", 0, 0, 0], ["Ta", "2b", 0, 0.4596, 0.5], ["O", "2b", 0, 0.9954, 0.5], ["Cl", "4c", 0.1414, 0.5042, 0.3459], ["Cl", "4c", 0.1495, 0.5031, 0.7997]], "relaxed_in": "r²SCAN+rVV10", "before_relaxation": {"source": "a calculated one from the Open Quantum Materials Database", "space_group": "C2", "cell": {"a": 13.615, "b": 3.978, "c": 7.595, "beta": 109.23}, "sites": [["Rb", "2a", 0, 0, 0], ["Ta", "2b", 0, 0.4572, 0.5], ["O", "2b", 0, 0.9961, 0.5], ["Cl", "4c", 0.1303, 0.5045, 0.3526], ["Cl", "4c", 0.1324, 0.5037, 0.8001]]}}, "values": {"formation_energy_eV_per_atom": -2.188, "energy_above_hull_meV_per_atom": 13, "cohesive_energy_eV_per_atom": 4.66, "band_gap_eV": 3.33, "gap_is_direct": false, "least_direct_gap_eV": 3.47, "density_g_per_cm3": 4.15, "volume_Å3_per_atom": 24.26, "magnetic_order": "none", "formation_energy_with_spin_orbit_eV_per_atom": -2.186, "band_gap_with_spin_orbit_eV": 3.28, "least_direct_gap_with_spin_orbit_eV": 3.44, "dimensions_of_bonding": 3, "is_polar": true, "nearest_neighbours_Å": {"Ta–O": 1.82, "Ta–Cl": 2.38, "Rb–Cl": 3.25}, "neighbours": {"Rb": "10 Cl (8 at 3.25 to 3.36 and 2 at 4.04 Å) and 2 Rb at 3.92 Å", "Ta": "2 O at 1.82 and 2.10 Å (180° apart) and 4 Cl (2 at 2.38 and 2 at 2.40 Å) [TaO₂Cl₄ octahedron, uneven bonds, angles 86 to 94°]", "O": "2 Ta at 1.82 and 2.10 Å (180° apart)", "Cl1": "1 Ta at 2.38 Å and 2 Rb at 3.25 and 3.27 Å", "Cl2": "1 Ta at 2.40 Å and 3 Rb (1 at 3.34, 1 at 3.36 and 1 at 4.04 Å)"}, "shortest_distances_of_other_pairs_Å": {"Rb–O": 3.76, "Ta–Ta": 3.92}, "lowest_mixture_of_other_formulas": [{"formula": "Rb2Ta3O5Cl7", "space_group": "C2/c", "share_of_atoms": 0.486, "formation_energy_eV_per_atom": -2.483, "structure_is_by_analogy": true}, {"formula": "RbTaCl6", "space_group": "C2/c", "share_of_atoms": 0.457, "formation_energy_eV_per_atom": -1.893, "structure_is_from": "the Materials Project"}, {"formula": "RbCl", "space_group": "Pm-3m", "share_of_atoms": 0.057, "formation_energy_eV_per_atom": -2.282, "structure_is_from": "the Materials Project"}], "energy_above_that_mixture_meV_per_atom": 13}, "notes_on_the_results": {"notes": ["DFT reaches this structure both by itself and after a learned potential has taken the relaxation's first steps. No distortion of lower symmetry was looked for, except any that an order of spins or orbitals brings, so the crystal may be unstable against one.", "Through its 2 O and 4 Cl, Ta shares corners with 2 Ta (Ta–O–Ta 180°). That count leaves out Rb.", "The crystal's strongest bonds, judged by their lengths, formed layers before its relaxation, and now form a three-dimensional network. A bond that joins them, Rb–Cl, has shortened from 4.73 to 4.04 Å.", "The RbCl in the mixture lies 5 meV per atom below its usual form, which is in space group Fm-3m (COD 9009736).", "No moments survive from a start with parallel spins.", "The band gap is indirect, from a point near k = (1, 0.33, 0) to the zone-boundary point k = (1, 0, 0). The least direct gap lies at the zone-boundary point k = (1, 0, 0). Here k is in the reciprocal axes of the conventional cell."], "on_the_method": {"known_error": "On compounds with a large volume per atom in our tests, it missed measured formation enthalpies by 0.06 eV per atom and volumes by 1.7% on average. Its competing phases and elements may have used any of our builds. Put on one zero, their energies agreed within 0.13 meV per atom in nine of ten, but about one magnetic run in fifty ended in another state."}}, "run_times": {"relaxation_and_ground_state": ["The learned potential PET-MAD, first guess at the structure, which DFT may not use (7 atoms): 12 s on 4 vCPUs (Intel Xeon).", "r²SCAN+rVV10 single point, 3 runs (7 atoms): from 4 s (36 k-points) to 8 s (60 k-points, spin-polarised) on 4 vCPUs (AMD EPYC), summing to 20 s.", "r²SCAN+rVV10 relaxation, 3 runs (7 atoms): from 6 s (36 k-points, 5 steps) to 11 s (60 k-points, 8 steps) on 4 vCPUs (AMD EPYC), summing to 25 s.", "r²SCAN+rVV10 relaxation (7 atoms, 225 k-points, 2 steps): 9 s on 16 vCPUs (AMD EPYC).", "r²SCAN+rVV10 single point with band energies (7 atoms, 60 k-points, bands at 114 k-points): 8 s on 16 vCPUs (AMD EPYC).", "r²SCAN+rVV10 single point with band energies (7 atoms, 60 k-points, bands at 21 k-points): 6 s on 4 vCPUs (AMD EPYC).", "r²SCAN+rVV10+SOC single point with band energies (7 atoms, 36 k-points, bands at 13 k-points): 6 s on 16 vCPUs (AMD EPYC).", "Together these used 10 vCPU-minutes."]}}